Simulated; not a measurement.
{"formula": "FeSi", "space_group": "P2_13", "property": "sound speeds, the Debye temperature, and rough estimates of the thermal conductivity", "method": {"name": "Christoffel's equation for sound, starting from the crystal as relaxed in vdW-DF2", "program": "VASP 6.6.1", "run_in": "vdW-DF2", "by_quantity": ["Debye temperature, longitudinal speed of sound, transverse speed of sound: vdW-DF2, from the elastic constants"], "in_general": "The elastic constants, from strained cells in the ground state's own method, give the speeds and the Debye temperature. Cahill's model gives the conductivity of a glass, and Slack's formula a rough one for the crystal, with no scattering calculated and the anharmonicity guessed from Poisson's ratio. In our test on 51 measured crystals, with r²SCAN's elastic constants, Slack's was typically off by a factor of 2.6, either way. The ground state's own program gives the stresses. Our own scripts fit the elastic constants to them, and apply the published formulas."}, "structure": {"cell": {"a": 4.538}, "sites": [["Fe", "4a", 0.1171, 0.1171, 0.1171], ["Si", "4a", 0.411, 0.411, 0.411]], "relaxed_in": "vdW-DF2", "starting_structure": "a calculated one from the Materials Project"}, "values": {"longitudinal_sound_speed_of_a_polycrystal_in_km/s": 7.32, "shear_sound_speed_of_a_polycrystal_in_km/s": 4.36, "Debye_mean_of_the_sound_speeds_in_km/s": 4.81, "highest_sound_speed_in_any_direction_in_km/s": 7.59, "lowest_sound_speed_in_any_direction_in_km/s": 3.9, "acoustic_impedance_of_a_polycrystal_in_MRayl": 43.7, "Debye_temperature_from_the_elastic_constants_in_K": 632, "least_lattice_thermal_conductivity_at_300_K_by_Cahill's_model_in_W/(m_K)": 1.36, "lattice_thermal_conductivity_at_300_K_by_Slack's_formula_in_W/(m_K)": 33.8}, "notes_on_the_results": {"notes": ["Sound, from the elastic constants by VASP's vdW-DF2: in a polycrystal 7.32 km/s lengthwise and 4.36 in shear, from a bulk modulus of 168 GPa, a shear modulus of 113 GPa and a density of 5.96 g/cm³. Its acoustic impedance is 43.7 MRayl.", "The three waves' speeds in km/s are 6.97, 4.70 and 4.70 along a. Over all directions they range from 3.90 to 7.59.", "Debye temperature: 632 K, from a mean speed of 4.81 km/s, which is over the single crystal's directions and weights the slowest waves most.", "Cahill's model gives 1.36 W/(m K) at 300 K for the conductivity that its lattice would have as a glass, which is roughly the least that it could have.", "Slack's formula gives 34 W/(m K) at 300 K, for 8 atoms in the primitive cell and a Grüneisen parameter of 1.39, which is only guessed from Poisson's ratio, 0.22. No scattering of phonons was calculated."]}, "run_times": {"this_calculation": ["The learned potential PET-OMat, finite-difference Hessian to precondition DFT's relaxation, 2 runs (8 atoms): 13 to 14 s each on 4 vCPUs (AMD EPYC).", "VASP, vdW-DF2 relaxation in a fixed cell for the elastic constants, 2 runs (8 atoms, 15×15×15 k-mesh, 3 steps): 25 to 36 min each on 16 vCPUs (AMD EPYC).", "Together these used 16 vCPU-hours."]}}